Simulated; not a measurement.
{"formula": "NaAgMn2Cl6", "space_group": "R3", "property": "magnetocrystalline anisotropy and orbital moments", "method": {"name": "r²SCAN with spin–orbit coupling, in the projected form, by second variation, without the spins' canting", "program": "dft", "known_error": "On insulators with first-row d³ or high-spin d⁵ ions in our tests, it missed the measured anisotropy by up to 0.35 meV per magnetic atom. On eight of those in the DFT code, second variation missed by up to 0.13 meV, which was half of that crystal's measured value, and gave the wrong sign for one with a tiny anisotropy. r²SCAN has no unique form for spins that can tilt. On 60 random magnets with small cells, in the DFT code but with older PAW data and coarser k-meshes, the spin–orbit part in its multicollinear form, which we trust less, differed from the projected form's by a median of 21%, and had the other sign for 6."}, "notes": ["The anisotropy is for 0 K, and includes the dipolar energy. We haven't tested the orbital moments against measurements.", "The remaining notes are on the crystal's structure and ground state.", "In our tests on five chlorides and bromides, the gap in r²SCAN with a U was up to 1.5 eV too narrow.", "r²SCAN+U can choose the wrong magnetic order, or give one to a crystal that really has none."], "caution": "Some of these results are doubtful; see the notes after them.", "structure": {"cell": {"a": 6.692, "c": 17.576}, "sites": [["Na", "3a", 0, 0, 0], ["Ag", "3a", 0, 0, 0.4892], ["Mn", "3a", 0, 0, 0.205], ["Mn", "3a", 0, 0, 0.7015], ["Cl", "9b", 0.048, 0.3415, 0.7796], ["Cl", "9b", 0.0501, 0.7076, 0.2791]], "relaxed_in": "r²SCAN+U (U = 1.7 eV on Mn)", "starting_structure": "a calculated one from the Alexandria database"}, "values": {"anisotropy_constant_MJ_per_m3": -0.022, "anisotropy_energy_meV_per_magnetic_atom": -0.016, "easy_plane_at_right_angles_to": "c", "direction_is_clear_of_the_known_error": false, "orbital_moments_μB": {"spins along c": {"Mn1": 0.005, "Mn2": 0.004}, "spins along a": {"Mn1": 0.005, "Mn2": 0.005}}}, "ground_state": {"method": "r²SCAN+U", "program": "dft", "energy_above_hull_meV_per_atom": 20, "magnetic_order": "ferrimagnetic"}, "notes_on_the_results": {"notes": ["In the calculated order, spins are opposed in all of the Mn1–Mn2 pairs at 4.81 Å and in all at 4.89 Å. An element's sites are numbered as they come in the structure. The real crystal's pattern can be another.", "Spin–orbit coupling is added to the collinear state by second variation. In r²SCAN the spin moments within atomic spheres are Mn1 4.43, Mn2 −4.45 μB. This calculation leaves out the U, so its moments and gap differ from the ground state's. Without spin–orbit coupling, and on a rough k-mesh, the gap is about 3.7 eV.", "The spins come out lying in the plane at right angles to c. Along c they cost 0.0155 meV per magnetic atom more, so K = −0.0219 MJ/m³. K is less than semilocal functionals usually miss by in an insulator, so which direction is easier isn't settled.", "In meV per magnetic atom, the energy along a less that along c is made of −0.0114 from spin–orbit coupling in second variation and −0.0042 from the dipolar fields between the atoms (without a sample's shape). Half the change in each element's spin–orbit energy is Na +0.0000, Ag −0.0043, Mn −0.0051, Cl −0.0019. That splits what two elements cause together equally between them, and would add up to the first part if second order were exact.", "Orbital moments are means over a site's atoms, projected on orthogonalised (Löwdin) atomic orbitals, in second variation, and positive where parallel to the atom's spin.", "The dipolar part is summed over the spin density of the run without spin–orbit coupling. It leaves out each atom's field on itself, taking an atom to be all the points that lie nearest to it. With touching spheres as the atoms, it would be −0.0037 meV per magnetic atom, in place of −0.0042.", "In its projected form, r²SCAN sees the spin density only along the direction that is being tested, so a tilt of the spins away from that direction has no exchange field. Symmetry lets the spins cant when they lie along some of these directions. The projected form leaves out the energy of that canting, which can exceed the whole anisotropy, and reverse its sign. Second variation in the multicollinear form, which includes canting but can also give an ion a false anisotropy, above all one of spin ½, would make the whole energy along a less that along c −0.0164 meV per magnetic atom, in place of −0.0155.", "The finest k-mesh has 400 points, with a smearing of 0.05 eV. The directions are compared by their free energies at that smearing. The PAW data and the cutoff, of 528 eV, are the defaults of the DFT code.", "The remaining notes are on the crystal's structure and ground state.", "Its opposed Mn moments are equal, as in an antiferromagnet, and it counts as ferrimagnetic only because no symmetry relates their sites."]}, "run_times": {"this_property": ["r²SCAN single point (10 atoms, 50 k-points, spin-polarised): 8 s on 4 vCPUs (Intel Xeon).", "NumPy and SciPy, dipolar sum over the spin density: 4 s on 4 vCPUs (Intel Xeon).", "r²SCAN single point with force-theorem magnetic anisotropy, continued from the converged state, 3 runs (10 atoms, 50 k-points, spin-polarised): from 25 s to 95 s (400-point k-mesh for the non-self-consistent bands) on 4 vCPUs (Intel Xeon), summing to 3.3 min.", "Together these used 14 vCPU-minutes."]}}